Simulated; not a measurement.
{"formula": "Ca2Pt7GaP3", "space_group": "I-4m2", "property": "relaxed structure and formation energy", "method": {"name": "r²SCAN", "program": "our DFT code", "known_error": "On compounds other than oxides and halides in our tests, it missed measured formation enthalpies by 0.06 eV per atom and volumes by 1.6% on average. Its competing phases and elements may have used any of our builds. Put on one zero, their energies agreed within 0.13 meV per atom in nine of ten, but about one magnetic run in fifty ended in another state."}, "notes": ["A learned potential took the relaxation's first steps, and DFT finished it. No distortion of lower symmetry was looked for, except any that an order of spins or orbitals brings, so the crystal may be unstable against one.", "The values with spin–orbit coupling rest on a further run, with no atom moved. All the others leave it out. In our tests on six compounds, our DFT code and VASP differed by 0.01 eV per atom on average in the coupling's effect on the formation energy.", "The hull is built from a list of measured and predicted phases of these elements, in the same method. Most of those were relaxed by a learned potential and then loosely by DFT, which in a few left the potential's cell as it was.", "In our tests the cohesive energies of 22 transition metals missed by 0.4 eV per atom on average, and a compound carries its elements' errors in proportion.", "The states at the Fermi level are averaged over about 0.1 eV.", "A label such as Pt1 counts that element's sites, in the structure's order.", "Our list of phases has no other structure of this formula, so none was compared."], "values": {"formation_energy_eV_per_atom": -0.931, "energy_above_hull_meV_per_atom": 0, "cohesive_energy_eV_per_atom": 5.31, "band_gap_eV": 0.0, "states_at_fermi_level_per_eV_per_atom": 0.31, "unenhanced_sommerfeld_coefficient_mJ_per_K2_per_mol_of_atoms": 0.74, "density_g_per_cm3": 12.27, "volume_Å3_per_atom": 16.75, "magnetic_order": "none", "formation_energy_with_spin_orbit_eV_per_atom": -0.901, "band_gap_with_spin_orbit_eV": 0.0, "states_at_fermi_level_with_spin_orbit_per_eV_per_atom": 0.3, "dimensions_of_bonding": 3, "is_polar": false, "nearest_neighbours_Å": {"Pt–P": 2.28, "Pt–Ga": 2.8, "Pt–Pt": 2.8, "Ca–P": 3.02}, "neighbours": {"Ca": "6 P (2 at 3.02 and 4 at 3.08 Å) and 4 Pt at 3.03 Å [CaP₆ trigonal prism]", "Pt1": "8 Pt (4 at 2.80 and 4 at 2.84 Å) and 4 Ga at 2.83 Å [cuboctahedron]", "Pt2": "3 P (1 at 2.28 and 2 at 2.33 Å) [PtP₃ trigonal plane]", "Pt3 and Pt4": "2 P at 2.39 to 2.42 Å (112 to 114° apart), 6 Pt at 2.80 to 2.84 Å and 2 Ga at 2.80 to 2.84 Å", "Ga": "12 Pt (4 at 2.80, 4 at 2.83 and 4 at 2.84 Å) [cuboctahedron]", "P1": "4 Pt at 2.33 Å and 4 Ca at 3.02 Å", "P2": "5 Pt (1 at 2.28, 2 at 2.39 and 2 at 2.42 Å) and 4 Ca at 3.08 Å"}, "lowest_mixture_of_other_formulas": [{"formula": "CaPt3P", "space_group": "P4/nmm", "share_of_atoms": 0.654, "formation_energy_eV_per_atom": -0.967, "structure_is_by_analogy": true}, {"formula": "CaPt4P6", "space_group": "C2/c", "share_of_atoms": 0.169, "formation_energy_eV_per_atom": -0.937, "structure_is_by_analogy": true}, {"formula": "PtGa", "space_group": "P6_3/mmc", "share_of_atoms": 0.154, "formation_energy_eV_per_atom": -0.708, "structure_is_from": "Alexandria"}, {"formula": "CaPtP", "space_group": "Pmc2_1", "share_of_atoms": 0.023, "formation_energy_eV_per_atom": -1.29, "structure_is_from": "the Materials Project"}], "energy_above_that_mixture_meV_per_atom": -2}, "structure": {"cell": {"a": 4.009, "c": 27.098}, "sites": [["Ca", "4e", 0, 0, 0.3335], ["Pt", "2a", 0, 0, 0], ["Pt", "4e", 0, 0, 0.2065], ["Pt", "4f", 0, 0.5, 0.0724], ["Pt", "4f", 0, 0.5, 0.5745], ["Ga", "2b", 0, 0, 0.5], ["P", "2c", 0, 0.5, 0.25], ["P", "4e", 0, 0, 0.1224]], "relaxed_in": "r²SCAN", "before_relaxation": {"source": "a calculated one, made by putting other elements into a structure from the Materials Project or the Crystallography Open Database and relaxing it with the learned potential PET-OMat", "space_group": "I-4m2", "cell": {"a": 4.046, "c": 27.153}, "sites": [["Ca", "4e", 0, 0, 0.3334], ["Pt", "2a", 0, 0, 0], ["Pt", "4e", 0, 0, 0.2075], ["Pt", "4f", 0, 0.5, 0.0737], ["Pt", "4f", 0, 0.5, 0.5745], ["Ga", "2b", 0, 0, 0.5], ["P", "2c", 0, 0.5, 0.25], ["P", "4e", 0, 0, 0.1219]]}}, "notes_on_the_results": {"notes": ["Through its 6 P, Ca shares faces with 2 Ca, edges with 2 Ca and 9 Pt, and corners with 8 Ca (Ca–P–Ca 124 to 134°) and 10 Pt. Through its 3 P, Pt2 shares edges with 5 Ca, and corners with 2 Ca and 10 Pt (Pt–P–Pt 105 to 124°). Through their 2 P, Pt3 and Pt4 each share edges with 2 Ca, and corners with 4 Ca and 8 Pt (Pt–P–Pt 72 to 124°). That count leaves out Ga.", "The formation energy is relative to fcc Ca, fcc Pt, α-Ga and black P (measured enthalpies usually start from red P or else from white P, which lies higher).", "No lower state came from starting with parallel spins."]}, "run_times": {"relaxation_and_ground_state": ["The learned potential PET-MAD, first guess at the structure, which DFT may not use (13 atoms): 16 s on 4 vCPUs (AMD EPYC).", "Our DFT code, r²SCAN single point, 5 runs (13 atoms): from 15 s (144 k-points, light settings) to 46 s (400 k-points) on 4 vCPUs, summing to 2.4 min.", "Our DFT code, r²SCAN relaxation (13 atoms, 243 k-points, 6 steps): 13 s on 16 vCPUs (AMD EPYC).", "Our DFT code, r²SCAN single point with band energies (13 atoms, 200 k-points, bands at 106 k-points): 16 s on 16 vCPUs (AMD EPYC).", "Our DFT code, r²SCAN single point with density of states (13 atoms, 147 k-points, 1,176-point k-mesh for the density of states): 15 s on 16 vCPUs (AMD EPYC).", "Our DFT code, r²SCAN+SOC single point with density of states (13 atoms, 147 k-points, 1,176-point k-mesh for the density of states): 36 s on 16 vCPUs (AMD EPYC).", "Together these used 32 vCPU-minutes."]}}